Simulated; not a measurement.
{"formula": "KMo6S8", "space_group": "R-3", "property": "surface energy and work function", "of": {"face": "(1 0 -1 1)", "termination": "half a plane of K, with S at 0.82 Å beneath it as cut"}, "method": {"name": "r²SCAN on a slab", "program": "dft", "known_error": "In our r²SCAN tests on four faces of Fe and Ni, work functions were 0.25 to 1.0 eV too low, and Fe's mean surface energy matched measurement; other magnets' are untested."}, "notes": ["The slab was started in the crystal's magnetic order, and no other was tried at the face.", "The surface stress is rough: in our test on one face of a metal, it went from 0.8 to 1.9 N/m with the mesh and the thickness.", "The cut leaves half of one plane on each side, and a face that ends in a whole plane can have very different values.", "The cut breaks 9.0 K–S (2.90 to 3.28 Å) and 4.5 Mo–S (2.60 Å) bonds per nm², for the two new faces together.", "The slab is bare and stoichiometric. A learned potential (PET-OMat) chose its cut and starting positions, from which r²SCAN relaxed it. A reconstruction may have been missed, and no other thickness was tried."], "caution": "Some of these results are doubtful; see the notes after them.", "values": {"surface_energy_J_per_m2": 0.38, "work_function_eV": 4.11, "tensile_surface_stress_averaged_over_directions_N_per_m": 0.2, "outer_atoms_move_out_from_slab_middle_A": {"K": -0.06}}, "structure": {"cell": {"a": 9.356, "c": 11.699}, "sites": [["K", "3a", 0, 0, 0], ["Mo", "18f", 0.009, 0.1679, 0.4042], ["S", "6c", 0, 0, 0.2478], ["S", "18f", 0.0203, 0.3141, 0.5832]], "relaxed_in": "r²SCAN", "starting_structure": "a calculated one from the Materials Project", "slab": {"atoms": 60, "thickness_A": 13.3, "surface_cell": {"a": 9.36, "b": 9.49, "gamma": 90.0}}}, "ground_state": {"method": "r²SCAN", "program": "dft", "energy_above_hull_meV_per_atom": 29, "magnetic_order": "ferromagnetic", "kind_of_order_is_decided_in_this_method": false}, "notes_on_the_results": {"notes": ["The atoms of so soft a crystal can stay where the learned potential left them, with forces under the limit, so the outer atoms' moves are unsure.", "Another cut of this face gives 0.41 J/m², as the mean of its two sides.", "The remaining notes are on the crystal's structure and ground state.", "The magnetic order is undecided, since a rougher run with opposed spins, which are slight within the atomic spheres, ended near or below parallel spins and wasn't followed up. DFT often gives a metal weak moments that the real one lacks, so this one's may not be real."]}, "run_times": {"this_property": ["The learned potential PET-OMat, first guess at the structure, which DFT may not use (15 atoms): 8 s on 4 vCPUs (AMD EPYC).", "The learned potential PET-OMat, screening and relaxations of candidate slabs, 4 runs: from 83 s (at most 96 atoms, 1 face) to 5.5 min (at most 96 atoms, 15 faces) on 16 vCPUs (AMD EPYC), summing to 12 min.", "r²SCAN relaxation in a fixed cell, 4 runs (spin-polarised, cell with vacuum): from 2.3 min (30 atoms, 36 k-points, 6 steps) to 7.7 min (45 atoms, 24 k-points, 15 steps) on 16 vCPUs (AMD EPYC), summing to 19 min.", "r²SCAN single point, 8 runs (spin-polarised): from 75 s (15 atoms, 756 k-points) to 3.8 min (60 atoms, 36 k-points, cell with vacuum) on 16 vCPUs (AMD EPYC), summing to 20 min.", "Together these used 13 vCPU-hours.", "These runs were for 4 cuts of its faces together."]}}